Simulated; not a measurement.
{"formula": "Ca2Rh5InGa2", "space_group": "P4/mbm", "property": "orbital make-up of the electronic states", "method": {"name": "r²SCAN, with Löwdin's projections of the states", "program": "our DFT code", "known_error": "In our tests on 61 crystals, our DFT code and VASP agreed within 0.05 eV on a centre and 1 point on a share nine times in ten, but another choice of orbitals often changes a share by 10 to 60% of itself, and typically moves a centre by 0.1 eV, or by 0.3 for an early metal's d and 0.7 for a metal's p."}, "notes": ["Our DFT code projects the states on free atoms' orbitals, made orthogonal by Löwdin's method, and our own script averages over energy, so counts and shares are approximate.", "A shell's centre is the mean energy of the middle 80% of its filled states, over all its element's atoms, and its marks are the means around their 10% and 90% points. Its count includes its share of the bonds, so a formally empty shell has one too.", "Energies are from the Fermi level, and states are counted down to −12 eV, or −17 for In 5s, In 5p, Ga 4s and Ga 4p. A shell may have gaps between its marks, so its centre is a mean and needn't be a level. Weight in a distant band can pull a mark far out, and the centre too.", "Densities of states are of both spins, and are converged to about 5%, except beside narrow peaks and in dips. Those at the Fermi level are averaged over about 0.1 eV, so beside a steep edge they take in its tail.", "The rest of the states lies in shells that aren't named, such as most elements' outer s, or in no orbital, as between the atoms. Most metals' empty p shells aren't projected on, so their neighbours' counts and shares take in part of that weight.", "The empty d shell of Ca is projected on for the shares, and not for the counts.", "The d shell of Ca is wide enough to take in part of the neighbours' states, so its weight at the Fermi level can be too high.", "These states are calculated without spin–orbit coupling, which would split In 5p."], "structure": {"cell": {"a": 10.146, "c": 3.322}, "sites": [["Ca", "4g", 0.1736, 0.6736, 0], ["Rh", "2c", 0, 0.5, 0.5], ["Rh", "8j", 0.0647, 0.2065, 0.5], ["In", "2a", 0, 0, 0], ["Ga", "4g", 0.3734, 0.8734, 0]], "relaxed_in": "r²SCAN", "starting_structure": "a calculated one from the Alexandria database"}, "values": {"filled_shells": {"Rh 4d": {"electrons_per_atom": 8.6, "centre_eV": -2.06, "lower_mark_eV": -3.7, "upper_mark_eV": -0.9}, "In 5s": {"electrons_per_atom": 1.1, "centre_eV": -6.06, "lower_mark_eV": -7.5, "upper_mark_eV": -3.2}, "In 5p": {"electrons_per_atom": 2.1, "centre_eV": -2.87, "lower_mark_eV": -5.5, "upper_mark_eV": -0.7}, "Ga 4s": {"electrons_per_atom": 1.2, "centre_eV": -7.15, "lower_mark_eV": -8.5, "upper_mark_eV": -3.6}, "Ga 4p": {"electrons_per_atom": 2.2, "centre_eV": -3.24, "lower_mark_eV": -5.3, "upper_mark_eV": -1.0}}, "states_at_the_fermi_level_per_eV_per_atom": 0.39, "mean_states_per_eV_per_atom_in_ranges_from_the_fermi_level": {"−1.5 to 0 eV": 1.12, "−0.3 to 0 eV": 0.38, "0 to 0.3 eV": 0.41, "0 to 1.5 eV": 0.34}, "shares_at_the_fermi_level_percent": {"Rh 4d": 55, "Ga 4p": 14, "In 5p": 9, "Ca 3d": 8, "Ga 4s": 1, "the rest": 12}, "states_at_the_fermi_level_per_eV_per_atom_of_its_element": {"Ca 3d": 0.16, "Rh 4d": 0.43, "In 5s": 0.015, "In 5p": 0.34, "Ga 4s": 0.017, "Ga 4p": 0.28}}, "ground_state": {"method": "r²SCAN", "program": "our DFT code", "energy_above_hull_meV_per_atom": 23, "magnetic_order": "none"}, "notes_on_the_results": {"notes": ["Within 1.5 eV of the Fermi level the density of states, per eV and atom and averaged over about 0.1 eV, is highest (2.24) at −1.40 eV. It stays above half of that from −2.98 to −0.73 eV, which reaches beyond those 1.5 eV. Within 1.5 eV of the Fermi level it is lowest (0.25) at +1.00 eV."]}, "run_times": {"this_property": ["Our DFT code, r²SCAN single point with density of states, 2 runs (20 atoms, 176 k-points, 980-point k-mesh for the density of states): 41 to 46 s each on 16 vCPUs (AMD EPYC).", "Of these, the runs added for the analysis of the shells (methods run: r²SCAN) used 11 vCPU-minutes.", "Of these, the runs added for the analysis of the Fermi level (methods run: r²SCAN) used 12 vCPU-minutes.", "A calculation may also rest on runs that weren't added for it."]}}